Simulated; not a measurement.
{"formula": "La2CrVS6", "space_group": "P2_1/c", "property": "effective masses", "method": {"name": "r²SCAN without spin–orbit coupling or phonons, as the bare bands' conductivity masses, averaged over each edge's carriers at 300 K", "program": "The DFT code and BoltzTraP2 26.3.1", "known_error": "We have no test on magnets, whose masses depend strongly on the functional."}, "notes": ["A carrier's mass is the harmonic mean over directions.", "The distance to the next band is the least at one k-point, among the states within 0.1 eV of the edge.", "A density-of-states mass is that of one band with both spins which would hold as many carriers.", "The moments are held in their order, which a real crystal may have lost at 300 K. Another order, even of nearly the same energy, can halve or double a heavy mass.", "Coordinates of k are in the reciprocal axes of the conventional cell.", "The remaining notes are on the crystal's structure and ground state.", "r²SCAN can choose the wrong magnetic order, or give one to a crystal that really has none."], "caution": "Some of these results are doubtful; see the notes after them.", "structure": {"cell": {"a": 6.391, "b": 6.988, "c": 11.242, "beta": 124.45}, "sites": [["La", "4e", 0.215, 0.0914, 0.7491], ["Cr", "2a", 0, 0, 0], ["V", "2d", 0.5, 0, 0.5], ["S", "4e", 0.1366, 0.1954, 0.4518], ["S", "4e", 0.2687, 0.6909, 0.4545], ["S", "4e", 0.3478, 0.0171, 0.2497]], "relaxed_in": "r²SCAN", "starting_structure": "a calculated one from the Alexandria database"}, "values": {"electron_mass_mₑ": 2.9, "electron_masses_by_direction_mₑ": {"along b": 2.0, "at 5° from c": 2.3, "at 5° from the normal to the bc plane": 12}, "electron_density_of_states_mass_mₑ": 2.0, "effective_density_of_conduction_states_at_300_K_per_cm3": 7.2e+19, "conduction_bottom_at": "zone-boundary point k = (0.5, 0, 0)", "distance_to_the_next_conduction_band_of_its_spin_eV": 0.0, "distance_to_the_conduction_bottom_of_the_other_spin_eV": 0.64, "hole_mass_mₑ": 2.4, "hole_masses_by_direction_mₑ": {"at 2° from c": 1.5, "along b": 2.8, "at 2° from the normal to the bc plane": 4.4}, "hole_density_of_states_mass_mₑ": 2.0, "effective_density_of_valence_states_at_300_K_per_cm3": 6.9e+19, "valence_top_at": "zone-boundary point k = (0.5, 0, 0)", "distance_to_the_next_valence_band_of_its_spin_eV": 0.1, "distance_to_the_valence_top_of_the_other_spin_eV": 0.44}, "ground_state": {"method": "r²SCAN", "program": "dft", "energy_above_hull_meV_per_atom": 19, "magnetic_order": "ferromagnetic"}, "notes_on_the_results": {"notes": ["HSE06 puts the valence top at Γ, so the holes' masses may differ from these.", "The gap of these bands, 0.41 eV, is well under HSE06's, 1.73, but HSE06 can overstate the gaps of such compounds, so either may be the nearer.", "The real crystal may be a metal, without these band edges.", "The remaining notes are on the crystal's structure and ground state.", "Without a U, the gap in r²SCAN of a compound with moments on an open d shell can be several times too narrow."]}, "run_times": {"this_property": ["r²SCAN single point with band energies, 6 runs (20 atoms, 128 k-points, spin-polarised): from 40 s (bands at 12 k-points) to 1.9 min (bands at 320 k-points) on 16 vCPUs (AMD EPYC), summing to 8.0 min.", "BoltzTraP2, band interpolation and Boltzmann transport (20 atoms, 9 bands, 563 irreducible k-points): 23 s on 4 vCPUs (AMD EPYC).", "Together these used 2.2 vCPU-hours."]}}